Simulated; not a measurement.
{"step": "P2* → 2 P*", "face": "Mo₃Si(110)", "about": "Part of a survey of atoms and small clusters of C, B, Si and P, some with N or O, which a precursor or co-reactant might leave in the thermal atomic layer deposition of Mo3Si on itself. The slab was cut from the crystal at rev-vdW-DF2's lattice (a = 4.891 Å), and is 6.7 Å thick, with its lowest 44% of atoms held and Si outermost. In rev-vdW-DF2 it had the lowest surface energy of 15 endings of 5 low-index faces that aren't polar, each in its smallest cell, at chemical potentials midway between those of the film's equilibria with its two neighbouring solids. In rev-vdW-DF2's tests of this slab with Cl, CO and an adatom, a finer k-mesh than the energies' moved an energy of adsorption by up to 0.008 eV (0.5%), a wider cell (where the site was the same) by 0.005 eV (0.3%), and more held layers by 0.05 eV (3.1%), where the percentages are of those energies' mean size.", "method": "Plane-wave PAW DFT in our DFT code. rev-vdW-DF2 made the structures and vibrations, from starts that learned potentials proposed, and r²SCAN+rVV10, optB88-vdW and RPBE are single points on those structures. optB88-vdW is close kin to rev-vdW-DF2, so their agreement shows little, and RPBE has no dispersion, so it binds large fragments too weakly. A star marks what is adsorbed. Each fragment is alone in its cell on a clean face, where a film that grows is crowded and rough. Energies are electronic, with no zero-point energy unless they say so. The slab is Mo48Si24, with its lowest 32 atoms held, in a cell of 1.35 nm² by 22.5 Å, with a dipole correction. Its k-mesh is 2×2 shifted for structures and 3×3 shifted for energies, which are extrapolated from a Gaussian smearing of 0.2 eV. Each energy had a search for lower electronic states. rev-vdW-DF2's also tested for a magnet, and the other methods have spin only where it found one. Wavenumbers are with the slab held still, so by the reduced mass the stretch of a bond to one of its atoms is too low, by up to about half where that atom is much the lighter. Reactants and products are each at their lowest found, and apart, from runs that aren't among those timed here. Atoms count as bonded within 1.22 times the sum of their covalent radii plus 0.1 Å, and hollows of different stacking aren't told apart.", "search": "The learned potential PET-MAD began 18 scans and 40 guesses with the bonds half made, and refined the lowest, which it also tried at 24 other places. Another learned potential climbed from 32 copies of the lowest tops. DFT tried 2 of the lowest paths, and a lower one may exist. Moves between sites and conformers are taken to be faster than the step. One calculator jumped between all these structures, which is the likely cause of any warning on its trajectory's energy.", "known_errors": ["Against 15 barriers of small molecules on Ru, Rh, Ir and NiAl, derived from measurements (three are those of functionals that match molecular beams, one of them RPBE), the mean absolute error was 0.41 eV (46% of the mean size) in rev-vdW-DF2, 0.50 (55%) in r²SCAN+rVV10, 0.35 (39%) in optB88-vdW and 0.16 (18%) in RPBE. On average rev-vdW-DF2 put the 7 from the gas 0.56 eV (77%) too low, the 5 splittings on the surface 0.29 eV (31%) too low and the 3 recombinations 0.28 eV (22%) too high. In rev-vdW-DF2, 29 differences between them of over 0.2 eV (0.87 on average) were 58% off, and 86% had the right sign. So rev-vdW-DF2 missed our pass mark (0.2 eV and 25%, with differences under 50% off and 85% right in sign). RPBE met it. Trends between faces are barely tested. No measured case had a halogen, a precursor or a large ligand, or was on Mo or a silicide.", "No measured case had B, Si, P, a bare cluster or a C–C scission, and the error in an energy of formation grows with each atom.", "A random 162 steps were searched again on PET-MAD alone, about three times as hard and from another seed. In rev-vdW-DF2 its top was over 0.1 eV lower (about 14% of a typical barrier) in 24, and that much higher in 11. Only 10 of the lower ones were converged saddles that lead to the products, and those were at most 0.5 eV lower.", "As a test of the program alone, VASP made r²SCAN+rVV10 single points on the same structures for 1099 steps of smaller fragments without spin. Its barriers differed from our DFT code's by a mean 0.004 eV (0.6% of their mean size), and by at most 0.03."], "outcome": "The top is a saddle that was converged on DFT's forces, with a negative curvature along its mode. DFT relaxations from its two sides gave the structures before and after it. Those could stop at 0.05 eV/Å, so either may be a shelf and no true minimum. The P–P distance is already 2.87 Å in the minimum before this saddle, as such a bond is stretched in the reactant too.", "top_above_the_reactants_eV": {"rev-vdW-DF2": 0.27, "r²SCAN+rVV10": 0.26, "optB88-vdW": 0.24, "RPBE": 0.27, "range": "0.03 eV, 12% of their mean size (0.03 eV without RPBE)"}, "reaction_energy_eV": {"rev-vdW-DF2": -0.24, "r²SCAN+rVV10": -0.32, "optB88-vdW": -0.22, "RPBE": -0.25, "range": "0.10 eV, 39% of their mean size (0.10 eV without RPBE)", "signs": "agree"}, "rates": {"about": "By transition-state theory, at kT/h over the highest in free energy of the top and the two sides, with no tunnelling, diffusion or count of equivalent paths. Where two fragments meet, a constant is per site, and is to be multiplied by both coverages. The adsorbate's atoms vibrate harmonically on a rigid slab, with imaginary modes and those under 50 cm⁻¹ raised to that, which understates the entropy of what is loosely bound.", "°C": [200, 300, 400], "forward": {"rev-vdW-DF2_zero_point_change_to_the_top_eV": -0.01, "rev-vdW-DF2_prefactor_over_the_top_at_300_°C_per_s": "4.3e+12", "log10_rate_constant_per_s": {"rev-vdW-DF2": [9.8, 10.3, 10.7], "r²SCAN+rVV10": [9.9, 10.4, 10.7], "optB88-vdW": [10.2, 10.6, 10.9], "RPBE": [9.8, 10.3, 10.7], "range": [0.4, 0.3, 0.2], "range_without_RPBE": [0.4, 0.3, 0.2]}}, "backward": {"rev-vdW-DF2_zero_point_change_to_the_top_eV": 0.0, "rev-vdW-DF2_prefactor_over_the_top_at_300_°C_per_s": "2.0e+12", "log10_rate_constant_per_s": {"rev-vdW-DF2": [6.9, 7.9, 8.5], "r²SCAN+rVV10": [6.2, 7.2, 8.0], "optB88-vdW": [7.4, 8.3, 8.9], "RPBE": [6.7, 7.7, 8.4], "range": [1.2, 1.1, 0.9], "range_without_RPBE": [1.2, 1.1, 0.9]}}}, "in_rev-vdW-DF2": {"apart": {"P2*": "P to 2 Mo and 2 Si (×2)", "P*": "P to 2 Mo and 2 Si"}, "along_the_path": {"before": {"eV_against_the_top_on_the_structures_mesh": -0.27, "parting_P1–P2_Å": 2.87, "bonded": "P to 2 Mo and 2 Si (×2)"}, "top": {"eV_against_the_top_on_the_structures_mesh": 0.0, "parting_P1–P2_Å": 3.7, "bonded": "P to 1 Mo and 1 Si; P to 2 Mo and 2 Si"}, "after": {"eV_against_the_top_on_the_structures_mesh": -0.51, "parting_P1–P2_Å": 4.88, "bonded": "P to 2 Mo and 2 Si (×2)"}}, "at_the_top": {"bonds_to_the_slab_Å": {"P1–Si(s)": [2.18], "P1–Mo(s)": [2.42], "P2–Si(s)": [2.45, 2.49], "P2–Mo(s)": [2.48, 2.5]}, "bader_charge_e": -1.39, "bader_charges_e": {"P1": -0.75, "P2": -0.64}, "work_function_eV": {"clean": 4.7, "with_it": 4.92}, "d_band_centre_of_the_bonded_atoms_when_clean_eV": -0.28, "largest_move_of_a_slab_atom_Å": 0.23, "wavenumbers_cm-1": "103i 75 195 233 318 363", "structure_Å": "P1 0.00 0.00 1.49; P2 -3.20 1.85 1.37; Mo(s) -0.75 -1.07 -0.55; Si(s) 0.93 1.26 -0.03; Mo(s) -4.74 1.72 -0.57; Mo(s) -1.57 1.94 -0.52; Si(s) -3.14 -0.25 0.04; Si(s) -3.23 3.91 0.05"}}, "doubts": ["Some of these results are doubtful; see the notes after them."], "notes_on_the_results": {"doubts": ["P2* is 0.37 eV higher in rev-vdW-DF2 in the lowest pose found with no bond past the usual limit."]}, "run_times": ["a search for a fragment's poses with the learned potential PET-MAD (74 atoms): 124 s on 16 vCPUs (AMD EPYC).", "a search for a step's saddles with the learned potential PET-MAD (74 atoms): 395 s on 16 vCPUs (AMD EPYC).", "rev-vdW-DF2 search for a saddle and its ends in our DFT code, with the learned potential PET-MAD choosing the steps, 5 runs (74 atoms): 259 to 518 s each on 16 vCPUs (AMD EPYC, Intel Xeon).", "rev-vdW-DF2 relaxation of a slab in our DFT code (72 atoms): 31 s on 16 vCPUs (AMD EPYC).", "rev-vdW-DF2 single point on a slab in our DFT code, with a search for lower electronic states, 3 runs (72 to 74 atoms): 19 to 277 s each on 16 vCPUs (AMD EPYC).", "r²SCAN+rVV10 single point on a slab in our DFT code, with a search for lower electronic states, 2 runs (72 to 74 atoms): 95 to 111 s each on 16 vCPUs (AMD EPYC).", "optB88-vdW single point on a slab in our DFT code, with a search for lower electronic states, 2 runs (72 to 74 atoms): 30 to 145 s each on 16 vCPUs (AMD EPYC, Intel Xeon).", "RPBE single point on a slab in our DFT code, with a search for lower electronic states, 2 runs (72 to 74 atoms): 32 to 39 s each on 16 vCPUs (AMD EPYC).", "searches for saddles and their ends with a learned potential, and not DFT (74 atoms): 14 s on one shared H100.", "rev-vdW-DF2 force constants of an adsorbate by finite differences in our DFT code (74 atoms): 221 s on 16 vCPUs (Intel Xeon)."]}